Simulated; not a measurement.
{"formula": "C28H40Cl4N2Nb", "space_group": "P1", "property": "magnetic ground state among collinear orders", "method": {"name": "r²SCAN+rVV10", "program": "dft", "known_error": "On insulators without a U in our tests, it told rightly whether a magnet has a net moment or is an antiferromagnet in 124 of 135, missed measured ordered moments by 0.4 μB on average, and gave an order to 9 of 22 that really have none. Its competing phases and elements may have used any of our builds. Put on one zero, their energies agreed within 0.13 meV per atom in nine of ten, but about one magnetic run in fifty ended in another state."}, "notes": ["The moments are spins alone, and a site's is that within a sphere whose radius is about 0.4 of its atom's shortest bond.", "A label such as C4 counts that element's sites, in the structure's order."], "caution": "Some of these results are doubtful; see the notes after them.", "structure": {"cell": {"a": 8.777, "b": 8.856, "c": 10.599, "alpha": 83.17, "beta": 71.31, "gamma": 67.44}, "sites": [["N", "1a", -0.0029, 0.0011, 0.0006], ["N", "1a", 0.1949, 0.9383, 0.7593], ["H", "1a", 0.0642, 0.1969, 0.6526], ["H", "1a", 0.0736, 0.1599, 0.155], ["H", "1a", 0.0785, 0.2118, 0.3604], ["H", "1a", 0.1276, 0.4978, 0.2294], ["H", "1a", 0.1144, 0.4383, 0.5427], ["H", "1a", 0.1349, 0.742, 0.0996], ["H", "1a", 0.1577, 0.2653, 0.0135], ["H", "1a", 0.1672, 0.7766, 0.3724], ["H", "1a", 0.2675, 0.8521, 0.2207], ["H", "1a", 0.2794, 0.3207, 0.4069], ["H", "1a", 0.2958, 0.0806, 0.061], ["H", "1a", 0.3112, 0.2994, 0.5651], ["H", "1a", 0.3254, 0.6394, 0.2451], ["H", "1a", 0.3455, 0.2032, 0.7865], ["H", "1a", 0.3692, 0.0618, 0.314], ["H", "1a", 0.3551, 0.4824, 0.6613], ["H", "1a", 0.3873, 0.6715, 0.7995], ["H", "1a", 0.4257, 0.3831, 0.157], ["H", "1a", 0.4669, 0.0273, 0.6829], ["H", "1a", 0.4712, 0.0235, 0.8493], ["H", "1a", 0.493, 0.3802, 0.7608], ["H", "1a", 0.485, 0.4404, 0.9882], ["H", "1a", 0.5165, 0.2331, 0.0301], ["H", "1a", 0.5523, 0.3391, 0.3294], ["H", "1a", 0.5829, 0.4024, 0.5886], ["H", "1a", 0.6033, 0.7925, 0.263], ["H", "1a", 0.6241, 0.5276, 0.191], ["H", "1a", 0.6535, 0.5939, 0.4434], ["H", "1a", 0.6192, 0.1385, 0.5049], ["H", "1a", 0.6619, 0.7154, 0.7486], ["H", "1a", 0.6937, 0.5087, 0.7929], ["H", "1a", 0.683, 0.5655, 0.0185], ["H", "1a", 0.7638, 0.5625, 0.6246], ["H", "1a", 0.794, 0.2718, 0.9685], ["H", "1a", 0.8442, 0.4578, 0.0956], ["H", "1a", 0.8555, 0.8714, 0.4454], ["H", "1a", 0.9056, 0.3286, 0.4926], ["H", "1a", 0.9167, 0.6167, 0.2215], ["H", "1a", 0.9595, 0.1153, 0.4865], ["H", "1a", 0.9715, 0.6152, 0.3688], ["Nb", "1a", 0.9617, 0.879, 0.8492], ["C", "1a", 0.0129, 0.2112, 0.4672], ["C", "1a", 0.0193, 0.6136, 0.26], ["C", "1a", 0.0777, 0.7573, 0.2071], ["C", "1a", 0.1271, 0.0536, 0.9663], ["C", "1a", 0.1381, 0.1853, 0.5473], ["C", "1a", 0.164, 0.1445, 0.0553], ["C", "1a", 0.2157, 0.3183, 0.5138], ["C", "1a", 0.217, 0.7566, 0.2649], ["C", "1a", 0.2379, 0.018, 0.8316], ["C", "1a", 0.2772, 0.0159, 0.5223], ["C", "1a", 0.3052, 0.8995, 0.6231], ["C", "1a", 0.3869, 0.9732, 0.3932], ["C", "1a", 0.3892, 0.0697, 0.7837], ["C", "1a", 0.4425, 0.7478, 0.597], ["C", "1a", 0.4783, 0.4627, 0.6768], ["C", "1a", 0.4849, 0.6252, 0.7046], ["C", "1a", 0.5195, 0.8219, 0.3641], ["C", "1a", 0.5217, 0.3444, 0.0598], ["C", "1a", 0.5469, 0.711, 0.4656], ["C", "1a", 0.6557, 0.2209, 0.3026], ["C", "1a", 0.661, 0.6021, 0.7186], ["C", "1a", 0.6927, 0.1085, 0.4014], ["C", "1a", 0.7029, 0.3155, 0.0663], ["C", "1a", 0.7144, 0.4754, 0.0949], ["C", "1a", 0.7499, 0.1864, 0.1689], ["C", "1a", 0.8258, 0.9585, 0.3677], ["C", "1a", 0.886, 0.0342, 0.1372], ["C", "1a", 0.9262, 0.9185, 0.2359], ["Cl", "1a", 0.0136, 0.7615, 0.6464], ["Cl", "1a", 0.1, 0.6093, 0.9201], ["Cl", "1a", 0.7005, 0.8774, 0.0035], ["Cl", "1a", 0.7912, 0.128, 0.7707]], "relaxed_in": "r²SCAN+rVV10", "starting_structure": "a measured one from the Crystallography Open Database"}, "values": {"magnetic_order": "ferromagnetic", "kind_of_order_is_decided_in_this_method": false, "net_moment_μB_per_formula_unit": 1.0, "magnetisation_T": 0.016, "site_moments_μB": {"Nb": 0.27, "C4": 0.06, "C9": 0.05, "Cl2": 0.03, "Cl4": 0.03}, "list_of_orders": [{"order": "spins opposed in all of the Nb–Nb pairs at 8.78 Å, none at 8.86 Å and all at 10.60 Å", "energy_meV_per_magnetic_atom": -0.2}, {"order": "spins opposed in all of the Nb–Nb pairs at 8.78 Å, all at 8.86 Å and all at 10.60 Å", "energy_meV_per_magnetic_atom": -0.2}, {"order": "spins opposed in all of the Nb–Nb pairs at 8.78 Å, none at 8.86 Å and none at 10.60 Å", "energy_meV_per_magnetic_atom": -0.2}, {"order": "spins opposed in all of the Nb–Nb pairs at 8.78 Å, all at 8.86 Å and none at 10.60 Å", "energy_meV_per_magnetic_atom": -0.2}, {"order": "parallel spins", "energy_meV_per_magnetic_atom": 0}]}, "ground_state": {"method": "r²SCAN+rVV10", "program": "dft", "energy_above_hull_meV_per_atom": 110}, "notes_on_the_results": {"notes": ["By their coarse meshes of k-points, the list's energies can be several meV off.", "The magnetic order is undecided, since the lowest states are too close to rank with confidence. One of them has opposed spins and no net moment, and the values are for another.", "No state is clearly lower than this one, of those found from nine collinear starts. The list's distances and energies, per Nb, are from rougher runs with fewer k-points, on the structure relaxed from parallel spins. With the full k-points, and relaxed only where that promised a gain, the best other state lies 0.2 meV per Nb lower. That is so slight that parallel spins are shown by convention. Most of the moment lies outside the spheres of the atoms that count as magnetic, so these energies aren't couplings between those atoms' spins. In the rougher runs, an opposed order at −0.2 meV per Nb has a gap in r²SCAN+rVV10 that is 0.07 eV wider than parallel spins'. The list leaves out further states, from 0.0 up.", "Where a spin is spread over several atoms, as here, the gap in r²SCAN+rVV10 was typically about half of HSE06's in our tests."]}}